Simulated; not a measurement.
{"series": "Knocking F, kicked with any ligands of its own, off Si(100)-(2×1), with one H on each dimer atom, along the normal, after a modification (1 in the cell, or 0.8 per nm²)", "what_changes": "the modifier, and with it the site", "about": "These values are gathered from the members' own records, and the series may have further members that aren't given here. A pair of members is compared in the methods that have both. The methods disagree on it if two put it in opposite orders, each by more than any stated margin, and it's otherwise too close to tell if one is within that margin. Signs are counted likewise. A percentage is null where the mean size is within the margin. Agreement between methods doesn't show that they're right.", "quantities": [{"quantity": "the least kick that takes it off, in eV", "methods_and_checks": ["Molecular dynamics in r²SCAN in VASP, on few k-points, with each threshold found to within 3%. Where surfaces are compared, each has one site, chosen for its few bonds to the host, and beside a foreign atom if any is. It needn't be the easiest site. A group's atoms all get the same velocity, and the threshold for a recoil of just one of them could be quite different. A sample was searched again in other functionals. Three thresholds in r²SCAN were checked against electron-beam damage. A threshold's largest part is the energy to free an atom, which was checked by 24 elements' cohesive energies, without zero-point or spin–orbit terms. In r²SCAN those are a mean of 0.36 eV (6%) off, and the differences between elements 0.51 eV (25%), of which 94% have the right sign. The three thresholds meet the marks that were set beforehand, but those differences miss theirs, of 20%, so a comparison between elemental solids is rough."], "members": [{"member": "H replaced by F: F from atom 78, with 1 bond to Si", "r²SCAN": 6.64}, {"member": "added HF: F from atom 80, with 1 bond to Si", "r²SCAN": 7.21}]}, {"quantity": "the frozen removal energy, in eV", "methods_and_checks": ["In VASP, on few k-points. The energy to take the kicked atoms far away with every atom frozen, theirs and the slab's, as single points on the r²SCAN structure. The slab and the free atoms are each neutral, and each the lowest that a few starting spins led to. The other methods start from r²SCAN's electronic states, and only rVV10 has long-range dispersion. Nothing relaxes, so it's more than a desorption energy. It can't be measured."], "members": [{"member": "H replaced by F: F from atom 78, with 1 bond to Si", "r²SCAN": 5.82, "r²SCAN+rVV10": 5.85, "PBEsol": 6.19, "RPBE": 5.6, "HSE06": 5.72}, {"member": "added HF: F from atom 80, with 1 bond to Si", "r²SCAN": 5.96, "r²SCAN+rVV10": 6.0, "PBEsol": 6.33, "RPBE": 5.72, "HSE06": 5.86}], "agreement": {"margin": 0.1, "all methods": {"on_each_member's_sign": {"agree": 2, "disagree": 0}, "on_each_pair's_order": {"agree": 1, "disagree": 0}}, "r²SCAN+rVV10 against r²SCAN": {"on_each_member's_sign": {"agree": 2, "disagree": 0}, "on_each_pair's_order": {"agree": 1, "disagree": 0}, "mean_difference": 0.035, "mean_absolute_difference_as_percent_of_the_mean_size": 0.6, "mean_absolute_difference_in_changes_between_members_as_percent_of_their_mean_size": 7.1}, "PBEsol against r²SCAN": {"on_each_member's_sign": {"agree": 2, "disagree": 0}, "on_each_pair's_order": {"agree": 1, "disagree": 0}, "mean_difference": 0.37, "mean_absolute_difference_as_percent_of_the_mean_size": 6.3, "mean_absolute_difference_in_changes_between_members_as_percent_of_their_mean_size": 0.0}, "RPBE against r²SCAN": {"on_each_member's_sign": {"agree": 2, "disagree": 0}, "on_each_pair's_order": {"agree": 1, "disagree": 0}, "mean_difference": -0.23, "mean_absolute_difference_as_percent_of_the_mean_size": 3.9, "mean_absolute_difference_in_changes_between_members_as_percent_of_their_mean_size": 14.3}, "HSE06 against r²SCAN": {"on_each_member's_sign": {"agree": 2, "disagree": 0}, "on_each_pair's_order": {"agree": 1, "disagree": 0}, "mean_difference": -0.1, "mean_absolute_difference_as_percent_of_the_mean_size": 1.7, "mean_absolute_difference_in_changes_between_members_as_percent_of_their_mean_size": 0.0}}}]}